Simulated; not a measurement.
{"formula": "KCuPO4", "space_group": "Cmce", "property": "infrared spectrum", "method": {"name": "r²SCAN, from the harmonic vibrations at Γ and the Born charges, with those charges from Berry phases, and with the electronic permittivity in HSE06", "program": "dft", "known_error": "In our tests of r²SCAN on 200 measured infrared and Raman lines of 41 crystals, half of the frequencies were within 1.6% and nine in ten within 7%, soft ones worst, but no intensity was compared with a measurement; none of those tests was on a magnet."}, "notes": ["In our tests HSE06's electronic permittivity was 5% below the measured one in MnO, and 7 to 25% below PBEsol+U's in four oxides.", "By symmetry, the optical modes are 11Ag + 7B1g + 7B2g + 11B3g, seen in Raman spectra alone; 13B1u + 13B2u + 9B3u, seen in infrared spectra alone; and 10Au, seen in neither.", "Only a few kinds of bond are examined in naming a mode's motion, so it may also stretch others.", "The lines are at their harmonic, transverse frequencies. Stability away from Γ wasn't calculated. Intensities are areas, averaged over directions and for a mole of the formula as it's written. A relative one has the largest as 100, and is null where symmetry forbids the line. Brackets give the direction of the field that is absorbed. Only the main shares of the kinetic energy are given.", "The remaining notes are on the crystal's structure and ground state.", "r²SCAN can choose the wrong magnetic order, or give one to a crystal that really has none."], "caution": "The crystal's structure or ground state is in some doubt; see the notes after the results.", "structure": {"cell": {"a": 7.022, "b": 6.51, "c": 17.834}, "sites": [["K", "8f", 0, 0.0137, 0.1715], ["Cu", "8c", 0.25, 0.25, 0], ["P", "8f", 0, 0.015, 0.3941], ["O", "8f", 0, 0.0969, 0.3156], ["O", "8f", 0, 0.1952, 0.4547], ["O", "16g", 0.1817, 0.1137, 0.5908]], "relaxed_in": "r²SCAN", "starting_structure": "a calculated one from the Materials Cloud three-dimensional crystals database, as copied in the data set Massive Atomic Diversity"}, "values": {"infrared_active_lines": 35, "strongest_line_cm-1": 984, "its_intensity_km_per_mol": 840, "total_intensity_km_per_mol": 3476, "highest_polar_longitudinal_frequency_cm-1": 1206, "lines": [{"frequency_cm-1": 27, "symmetry": "Au", "relative_intensity": null, "raman_active": false, "kinetic_energy": "Cu 35%, O 33%, P 16%"}, {"frequency_cm-1": 32, "symmetry": "B1u (∥ c)", "relative_intensity": 0, "raman_active": false, "kinetic_energy": "Cu 37%, O 33%, P 16%"}, {"frequency_cm-1": 72, "symmetry": "B2u (∥ b)", "relative_intensity": 0, "raman_active": false, "kinetic_energy": "Cu 44%, O 37%, P 18%"}, {"frequency_cm-1": 76, "symmetry": "B1g", "relative_intensity": null, "raman_active": true, "kinetic_energy": "K 90%"}, {"frequency_cm-1": 77, "symmetry": "Ag", "relative_intensity": null, "raman_active": true, "kinetic_energy": "K 56%, O 31%"}, {"frequency_cm-1": 82, "symmetry": "B3u (∥ a)", "relative_intensity": 5, "raman_active": false, "kinetic_energy": "K 62%, O 23%"}, {"frequency_cm-1": 84, "symmetry": "B2g", "relative_intensity": null, "raman_active": true, "kinetic_energy": "K 89%"}, {"frequency_cm-1": 85, "symmetry": "Au", "relative_intensity": null, "raman_active": false, "kinetic_energy": "K 62%, O 22%"}, {"frequency_cm-1": 86, "symmetry": "B3g", "relative_intensity": null, "raman_active": true, "kinetic_energy": "K 51%, O 35%"}, {"frequency_cm-1": 118, "symmetry": "B2u (∥ b)", "relative_intensity": 3, "raman_active": false, "kinetic_energy": "K 74%, Cu 19%"}, {"frequency_cm-1": 122, "symmetry": "B1u (∥ c)", "relative_intensity": 0, "raman_active": false, "kinetic_energy": "K 76%, Cu 18%"}, {"frequency_cm-1": 126, "symmetry": "B3u (∥ a)", "relative_intensity": 0, "raman_active": false, "kinetic_energy": "Cu 75%, O 17%"}, {"frequency_cm-1": 127, "symmetry": "Au", "relative_intensity": null, "raman_active": false, "kinetic_energy": "Cu 75%, O 17%"}, {"frequency_cm-1": 136, "symmetry": "B1g", "relative_intensity": null, "raman_active": true, "kinetic_energy": "O 75%, P 18%", "motion": "shifts PO₄ groups"}, {"frequency_cm-1": 138, "symmetry": "B3u (∥ a)", "relative_intensity": 0, "raman_active": false, "kinetic_energy": "Cu 50%, O 41%"}, {"frequency_cm-1": 139, "symmetry": "Ag", "relative_intensity": null, "raman_active": true, "kinetic_energy": "K 50%, O 38%"}, {"frequency_cm-1": 139, "symmetry": "B2g", "relative_intensity": null, "raman_active": true, "kinetic_energy": "O 75%, P 18%", "motion": "shifts PO₄ groups"}, {"frequency_cm-1": 142, "symmetry": "Au", "relative_intensity": null, "raman_active": false, "kinetic_energy": "Cu 48%, O 39%"}, {"frequency_cm-1": 142, "symmetry": "B3g", "relative_intensity": null, "raman_active": true, "kinetic_energy": "K 52%, O 37%"}, {"frequency_cm-1": 145, "symmetry": "B2u (∥ b)", "relative_intensity": 0, "raman_active": false, "kinetic_energy": "K 91%"}, {"frequency_cm-1": 146, "symmetry": "Ag", "relative_intensity": null, "raman_active": true, "kinetic_energy": "K 84%"}, {"frequency_cm-1": 149, "symmetry": "B3g", "relative_intensity": null, "raman_active": true, "kinetic_energy": "K 83%"}, {"frequency_cm-1": 151, "symmetry": "B1u (∥ c)", "relative_intensity": 6, "raman_active": false, "kinetic_energy": "K 81%"}, {"frequency_cm-1": 178, "symmetry": "B1u (∥ c)", "relative_intensity": 0, "raman_active": false, "kinetic_energy": "Cu 58%, O 24%"}, {"frequency_cm-1": 180, "symmetry": "B2u (∥ b)", "relative_intensity": 4, "raman_active": false, "kinetic_energy": "Cu 54%, O 22%"}, {"frequency_cm-1": 182, "symmetry": "B1g", "relative_intensity": null, "raman_active": true, "kinetic_energy": "O 96%", "motion": "turns PO₄ groups"}, {"frequency_cm-1": 185, "symmetry": "B2g", "relative_intensity": null, "raman_active": true, "kinetic_energy": "O 94%", "motion": "turns PO₄ groups"}, {"frequency_cm-1": 208, "symmetry": "B3u (∥ a)", "relative_intensity": 2, "raman_active": false, "kinetic_energy": "O 70%, Cu 25%", "motion": "turns PO₄ groups"}, {"frequency_cm-1": 208, "symmetry": "Au", "relative_intensity": null, "raman_active": false, "kinetic_energy": "O 70%, Cu 25%", "motion": "turns PO₄ groups"}, {"frequency_cm-1": 226, "symmetry": "Ag", "relative_intensity": null, "raman_active": true, "kinetic_energy": "O 90%", "motion": "turns PO₄ groups"}, {"frequency_cm-1": 234, "symmetry": "B3g", "relative_intensity": null, "raman_active": true, "kinetic_energy": "O 90%", "motion": "turns PO₄ groups"}, {"frequency_cm-1": 236, "symmetry": "B2u (∥ b)", "relative_intensity": 2, "raman_active": false, "kinetic_energy": "O 80%, Cu 18%", "motion": "turns PO₄ groups"}, {"frequency_cm-1": 239, "symmetry": "B1u (∥ c)", "relative_intensity": 0, "raman_active": false, "kinetic_energy": "O 76%, Cu 21%", "motion": "turns PO₄ groups"}, {"frequency_cm-1": 273, "symmetry": "B3u (∥ a)", "relative_intensity": 11, "raman_active": false, "kinetic_energy": "Cu 56%, O 44%"}, {"frequency_cm-1": 275, "symmetry": "Au", "relative_intensity": null, "raman_active": false, "kinetic_energy": "Cu 54%, O 45%"}, {"frequency_cm-1": 280, "symmetry": "B2u (∥ b)", "relative_intensity": 15, "raman_active": false, "kinetic_energy": "Cu 65%, O 34%"}, {"frequency_cm-1": 281, "symmetry": "B1u (∥ c)", "relative_intensity": 1, "raman_active": false, "kinetic_energy": "Cu 63%, O 36%"}, {"frequency_cm-1": 284, "symmetry": "Ag", "relative_intensity": null, "raman_active": true, "kinetic_energy": "O 58%, P 42%", "motion": "shifts PO₄ groups"}, {"frequency_cm-1": 289, "symmetry": "B3g", "relative_intensity": null, "raman_active": true, "kinetic_energy": "O 55%, P 40%", "motion": "shifts PO₄ groups"}, {"frequency_cm-1": 319, "symmetry": "B1g", "relative_intensity": null, "raman_active": true, "kinetic_energy": "O 85%", "motion": "turns PO₄ groups"}, {"frequency_cm-1": 320, "symmetry": "B2g", "relative_intensity": null, "raman_active": true, "kinetic_energy": "O 85%", "motion": "turns PO₄ groups"}, {"frequency_cm-1": 357, "symmetry": "B3u (∥ a)", "relative_intensity": 3, "raman_active": false, "kinetic_energy": "O 51%, Cu 34%"}, {"frequency_cm-1": 358, "symmetry": "Au", "relative_intensity": null, "raman_active": false, "kinetic_energy": "O 52%, Cu 34%"}, {"frequency_cm-1": 366, "symmetry": "B1u (∥ c)", "relative_intensity": 4, "raman_active": false, "kinetic_energy": "Cu 47%, O 36%, P 17%"}, {"frequency_cm-1": 372, "symmetry": "B2u (∥ b)", "relative_intensity": 0, "raman_active": false, "kinetic_energy": "Cu 44%, O 37%, P 19%"}, {"frequency_cm-1": 383, "symmetry": "Ag", "relative_intensity": null, "raman_active": true, "kinetic_energy": "O 96%", "motion": "bends PO₄ groups"}, {"frequency_cm-1": 386, "symmetry": "B3g", "relative_intensity": null, "raman_active": true, "kinetic_energy": "O 94%", "motion": "bends PO₄ groups"}, {"frequency_cm-1": 403, "symmetry": "B2u (∥ b)", "relative_intensity": 2, "raman_active": false, "kinetic_energy": "O 82%", "motion": "bends PO₄ groups"}, {"frequency_cm-1": 404, "symmetry": "B1u (∥ c)", "relative_intensity": 0, "raman_active": false, "kinetic_energy": "O 83%", "motion": "bends PO₄ groups"}, {"frequency_cm-1": 488, "symmetry": "B1g", "relative_intensity": null, "raman_active": true, "kinetic_energy": "O 98%", "motion": "bends PO₄ groups"}, {"frequency_cm-1": 488, "symmetry": "B2g", "relative_intensity": null, "raman_active": true, "kinetic_energy": "O 98%", "motion": "bends PO₄ groups"}, {"frequency_cm-1": 539, "symmetry": "Ag", "relative_intensity": null, "raman_active": true, "kinetic_energy": "O 68%, P 32%", "motion": "bends PO₄ groups"}, {"frequency_cm-1": 540, "symmetry": "B3g", "relative_intensity": null, "raman_active": true, "kinetic_energy": "O 68%, P 32%", "motion": "bends PO₄ groups"}, {"frequency_cm-1": 545, "symmetry": "B1u (∥ c)", "relative_intensity": 0, "raman_active": false, "kinetic_energy": "O 68%, P 27%", "motion": "bends PO₄ groups"}, {"frequency_cm-1": 546, "symmetry": "B2u (∥ b)", "relative_intensity": 10, "raman_active": false, "kinetic_energy": "O 67%, P 28%", "motion": "bends PO₄ groups"}, {"frequency_cm-1": 558, "symmetry": "B3u (∥ a)", "relative_intensity": 3, "raman_active": false, "kinetic_energy": "O 85%", "motion": "bends PO₄ groups"}, {"frequency_cm-1": 559, "symmetry": "Au", "relative_intensity": null, "raman_active": false, "kinetic_energy": "O 85%", "motion": "bends PO₄ groups"}, {"frequency_cm-1": 584, "symmetry": "B3g", "relative_intensity": null, "raman_active": true, "kinetic_energy": "O 90%", "motion": "bends PO₄ groups"}, {"frequency_cm-1": 584, "symmetry": "Ag", "relative_intensity": null, "raman_active": true, "kinetic_energy": "O 90%", "motion": "bends PO₄ groups"}, {"frequency_cm-1": 593, "symmetry": "B1u (∥ c)", "relative_intensity": 11, "raman_active": false, "kinetic_energy": "O 79%, P 16%", "motion": "bends PO₄ groups"}, {"frequency_cm-1": 606, "symmetry": "B2u (∥ b)", "relative_intensity": 1, "raman_active": false, "kinetic_energy": "O 83%", "motion": "bends PO₄ groups"}, {"frequency_cm-1": 622, "symmetry": "B1g", "relative_intensity": null, "raman_active": true, "kinetic_energy": "O 76%, P 24%", "motion": "bends PO₄ groups"}, {"frequency_cm-1": 622, "symmetry": "B2g", "relative_intensity": null, "raman_active": true, "kinetic_energy": "O 76%, P 24%", "motion": "bends PO₄ groups"}, {"frequency_cm-1": 640, "symmetry": "B3u (∥ a)", "relative_intensity": 34, "raman_active": false, "kinetic_energy": "O 73%, P 21%", "motion": "bends PO₄ groups"}, {"frequency_cm-1": 640, "symmetry": "Au", "relative_intensity": null, "raman_active": false, "kinetic_energy": "O 73%, P 21%", "motion": "bends PO₄ groups"}, {"frequency_cm-1": 846, "symmetry": "B1u (∥ c)", "relative_intensity": 11, "raman_active": false, "kinetic_energy": "O 69%, P 31%", "motion": "stretches P–O antisymmetrically"}, {"frequency_cm-1": 852, "symmetry": "B3g", "relative_intensity": null, "raman_active": true, "kinetic_energy": "O 68%, P 32%", "motion": "stretches P–O antisymmetrically"}, {"frequency_cm-1": 852, "symmetry": "Ag", "relative_intensity": null, "raman_active": true, "kinetic_energy": "O 68%, P 32%", "motion": "stretches P–O antisymmetrically"}, {"frequency_cm-1": 855, "symmetry": "B2u (∥ b)", "relative_intensity": 69, "raman_active": false, "kinetic_energy": "O 67%, P 32%", "motion": "stretches P–O antisymmetrically"}, {"frequency_cm-1": 950, "symmetry": "B3g", "relative_intensity": null, "raman_active": true, "kinetic_energy": "O 90%", "motion": "stretches P–O"}, {"frequency_cm-1": 950, "symmetry": "Ag", "relative_intensity": null, "raman_active": true, "kinetic_energy": "O 90%", "motion": "stretches P–O"}, {"frequency_cm-1": 952, "symmetry": "B1u (∥ c)", "relative_intensity": 2, "raman_active": false, "kinetic_energy": "O 89%", "motion": "stretches P–O"}, {"frequency_cm-1": 954, "symmetry": "B2u (∥ b)", "relative_intensity": 28, "raman_active": false, "kinetic_energy": "O 91%", "motion": "stretches P–O"}, {"frequency_cm-1": 984, "symmetry": "B3u (∥ a)", "relative_intensity": 100, "raman_active": false, "kinetic_energy": "O 63%, P 37%", "motion": "stretches P–O antisymmetrically"}, {"frequency_cm-1": 984, "symmetry": "Au", "relative_intensity": null, "raman_active": false, "kinetic_energy": "O 63%, P 37%", "motion": "stretches P–O antisymmetrically"}, {"frequency_cm-1": 999, "symmetry": "B1g", "relative_intensity": null, "raman_active": true, "kinetic_energy": "O 63%, P 37%", "motion": "stretches P–O antisymmetrically"}, {"frequency_cm-1": 999, "symmetry": "B2g", "relative_intensity": null, "raman_active": true, "kinetic_energy": "O 63%, P 37%", "motion": "stretches P–O antisymmetrically"}, {"frequency_cm-1": 1152, "symmetry": "B1u (∥ c)", "relative_intensity": 73, "raman_active": false, "kinetic_energy": "O 60%, P 40%", "motion": "stretches P–O antisymmetrically"}, {"frequency_cm-1": 1192, "symmetry": "B2u (∥ b)", "relative_intensity": 6, "raman_active": false, "kinetic_energy": "O 58%, P 42%", "motion": "stretches P–O antisymmetrically"}, {"frequency_cm-1": 1194, "symmetry": "Ag", "relative_intensity": null, "raman_active": true, "kinetic_energy": "O 58%, P 42%", "motion": "stretches P–O antisymmetrically"}, {"frequency_cm-1": 1203, "symmetry": "B3g", "relative_intensity": null, "raman_active": true, "kinetic_energy": "O 58%, P 42%", "motion": "stretches P–O antisymmetrically"}]}, "ground_state": {"method": "r²SCAN", "program": "dft", "energy_above_hull_meV_per_atom": 0, "magnetic_order": "antiferromagnetic"}, "notes_on_the_results": {"notes": ["The Born charges, as means over directions and each element's atoms, are 1.25 for K, 1.66 for Cu, 3.35 for P and −1.57 for O. A line's dipole needn't follow from the mean Born charges, since their principal values run from 0.80 to 2.78 for Cu and from −2.54 to −0.70 for O.", "The remaining notes are on the crystal's structure and ground state.", "Without a U, the gap in r²SCAN of a compound with moments on an open d shell can be several times too narrow."]}, "run_times": {"this_property": ["r²SCAN finite-difference Γ-point phonons with their ground state (28 atoms, 32 k-points, spin-polarised): 5.8 min on 16 vCPUs (AMD EPYC).", "r²SCAN single point with Berry-phase polarisation, 26 runs (28 atoms, 72 k-points, spin-polarised): 14 to 94 s each on 16 vCPUs, summing to 19 min.", "HSE06 single point (28 atoms, 15 k-points, spin-polarised): 42 s on 16 vCPUs (AMD EPYC).", "HSE06 DFPT permittivity and Born charges with their ground state (28 atoms, 15 k-points, further k-points of its own for the field's response, spin-polarised): 7.3 min on 32 vCPUs (AMD EPYC).", "Together these used 11 vCPU-hours."]}}